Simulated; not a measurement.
{"formula": "Cs3PdCl7", "space_group": "P4/mbm", "property": "effective masses", "method": {"name": "r²SCAN+rVV10 without spin–orbit coupling or phonons, as the bare bands' conductivity masses, averaged over each edge's carriers at 300 K", "program": "The DFT code and BoltzTraP2 26.3.1"}, "notes": ["A carrier's mass is the harmonic mean over directions.", "The distance to the next band is the least at one k-point, among the states within 0.1 eV of the edge.", "Values are capped at 50 mₑ. A heavier mass is only rough, and the interpolation's noise can make it far too light.", "The remaining notes are on the crystal's structure and ground state.", "In our tests on compounds of Rh, Ir, Pd, Pt or Au with oxygen or a halogen, the gap in r²SCAN+rVV10 was typically 30 to 50% narrower than HSE06's, which may itself be too wide."], "caution": "Some of these results are doubtful; see the notes after them.", "values": {"electron_mass_mₑ": 5.8, "electron_masses_by_direction_mₑ": {"in the ab plane": "over 50", "along c": 2.0}, "electron_density_of_states_mass_mₑ": 12, "effective_density_of_conduction_states_at_300_K_per_cm3": 1e+21, "conduction_bottom_at": "A", "distance_to_the_next_conduction_band_eV": 0.0, "hole_mass_mₑ": 4.0, "hole_masses_by_direction_mₑ": {"in the ab plane": 5.6, "along c": 2.6}, "hole_density_of_states_mass_mₑ": 18, "effective_density_of_valence_states_at_300_K_per_cm3": 1.9e+21, "valence_top_at": "Γ", "distance_to_the_next_valence_band_eV": 0.0}, "structure": {"cell": {"a": 9.785, "c": 7.14}, "sites": [["Cs", "2a", 0, 0, 0], ["Cs", "4h", 0.1788, 0.6788, 0.5], ["Pd", "2d", 0, 0.5, 0], ["Cl", "2b", 0, 0, 0.5], ["Cl", "4g", 0.1682, 0.6682, 0], ["Cl", "8k", 0.3815, 0.8815, 0.2304]], "relaxed_in": "r²SCAN+rVV10", "starting_structure": "a calculated one from the Alexandria database"}, "ground_state": {"method": "r²SCAN+rVV10", "program": "dft", "energy_above_hull_meV_per_atom": 34, "magnetic_order": "none"}, "notes_on_the_results": {"notes": ["Electrons, whose edge lies at A: 320 mₑ in the ab plane and 1.96 along c, with a harmonic mean of 5.82. Their density-of-states mass, with all bands and valleys, is 11.7 mₑ. Two bands meet at the edge, to within 5 meV.", "Two bands meet at the valence top, to within 5 meV.", "The gap of these bands, 1.28 eV, is well under HSE06's with spin–orbit coupling, 2.17, so their edges may be other states than the real ones, or have other shapes."], "on_the_method": {"known_error": "We have no test on bands as narrow as its electrons' and holes', whose masses depend strongly on the functional, and whose real carriers often hop as small polarons."}}, "run_times": {"this_property": ["r²SCAN+rVV10 single point with band energies, 6 runs (22 atoms, 16 k-points): from 9 s (bands at 15 k-points) to 87 s (bands at 103 k-points) on 16 vCPUs, summing to 5.4 min.", "r²SCAN+rVV10 single point with band energies (22 atoms, 16 k-points, bands at 1 k-point): 23 s on 4 vCPUs (Intel Xeon).", "BoltzTraP2, band interpolation and Boltzmann transport (22 atoms, 12 bands, 430 irreducible k-points): 8 s on 4 vCPUs (AMD EPYC).", "Together these used 88 vCPU-minutes."]}}